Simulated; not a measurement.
{"formula": "Bi2TeS2", "space_group": "R3m", "property": "point defect", "of": {"defect": "Pb on Bi's site", "site": ["Bi", "3a", 0, 0, 0.2097]}, "method": {"name": "r²SCAN+rVV10 supercell at one k-point, searched from several starting structures in PBEsol, corrected for its size, and set against HSE06's band edges", "program": "VASP 6.6.1, with our DFT code for the band edges and the permittivity, and pydefect 0.10.1 for the correction", "known_error": "Twenty-four acceptors' levels were 0.26 eV from measured ones on average, and mostly too deep; formation energies were 0.5 eV off for Schottky and Frenkel pairs, nearly all in halides, and a like calculation of neutral oxygen vacancies was 0.8 eV off."}, "notes": ["Charges from +3 to −1 were calculated, in a supercell of 50 atoms whose images lie 10.9 Å apart. There, at one mean-value k-point, away from Γ, VASP relaxed 19 defect structures with PBEsol, and then, with r²SCAN+rVV10, the best at each charge that the defect held. A relaxation stops, often at its first step in the second functional, once it is predicted to gain under 4 meV more in the first or 8 meV in the second, and that gain is counted. One that runs out of steps may have up to 50 meV left. The size correction (after Kumagai and Oba) uses a static permittivity of 14 to 89 by axis. Of two sites it is on the one that is lowest at a charge of −1, by 0.18 eV in PBEsol. Its other charges were started only there, and on another site its levels may differ.", "This Pb has no valence electron left to give once the defect's charge is +1, so at +3 the further holes are on the host's atoms. Only the nearest neighbours are listed, so longer bonds may be left out.", "The remaining notes are on the crystal's structure and ground state.", "The ground state's two gaps alone don't show whether spin–orbit coupling has inverted the bands.", "Without spin–orbit coupling, the gap in r²SCAN+rVV10 of a compound of Pb, Bi or Po can be far wider than the real one, as it is in PbTe and Bi₂Te₃.", "With spin–orbit coupling a gap in r²SCAN+rVV10 is usually too narrow, unless the bands are inverted, so it needn't be nearer the real one than the gap without."], "structure": {"cell": {"a": 4.135, "c": 29.173}, "sites": [["Bi", "3a", 0, 0, 0], ["Bi", "3a", 0, 0, 0.2097], ["Te", "3a", 0, 0, 0.3957], ["S", "3a", 0, 0, 0.6035], ["S", "3a", 0, 0, 0.829]], "relaxed_in": "r²SCAN+rVV10", "starting_structure": "a calculated one, made by putting other elements into a structure from the Materials Project or the Crystallography Open Database and relaxing it with the learned potential PET-OMat"}, "values": {"host_band_gap_eV": 1.16, "stable_charges": [3, -1], "transition_levels": [{"charges": "+3/-1", "above_valence_band_eV": 0.13, "below_conduction_band_eV": 1.03}], "formation_energy_with_fermi_level_at_valence_band_top_eV": {"+3": 0.34, "+2": 1.09, "+1": 1.22, "-1": 0.85}, "formation_energy_with_fermi_level_in_mid_gap_eV": 0.27, "growth_for_these_energies": {"favours_the_defect": "most", "chemical_potentials_from_elements_at_0_K_eV": {"Pb": -1.07, "Bi": -0.7}, "in_equilibrium_with": ["the phases into which the crystal would decompose, in its place", "elemental Te", "solid Bi₂S₃ from the Materials Project", "solid Bi₂Te₂S from the Materials Project", "solid PbBi₂S₄ from the Materials Project"]}}, "ground_state": {"method": "r²SCAN+rVV10", "program": "our DFT code", "energy_above_hull_meV_per_atom": 21, "magnetic_order": "none"}, "notes_on_the_results": {"notes": ["Aligned by the mean electrostatic potential, HSE06's valence-band top lies 0.18 eV below r²SCAN+rVV10's, and its conduction-band bottom 0.06 eV above r²SCAN+rVV10's, whose gap is 0.92 eV with the supercell's settings. These values leave out spin–orbit coupling, which narrows the ground state's gap by 0.73 eV. Unless it is said below, a deep level stays put while those edges move, so its depth changes by that edge's shift.", "The level (+3/−1) takes more than one electron at once (negative U), and there the charge +2 lies 0.62 eV higher, +1 lies 0.62 eV higher and 0 lies 0.12 eV higher by a hydrogen-like estimate.", "At a charge of −1, it has 6 S at 2.88 to 3.07 Å, where Bi had 6 S at 2.76 to 2.97 Å. At a charge of +3, it has 6 S at 2.73 to 3.19 Å, where Bi had 6 S at 2.76 to 2.97 Å, and lies 0.4 Å off the site, and one S atom has moved 2.0 Å off its site, and two S have formed a bond of 2.05 Å.", "At a charge of +1 it or the atoms near it can rearrange, but the best such structure that was found misses being stable by 0.62 eV where it comes nearest: it has 6 S at 2.80 to 3.15 Å, where Bi had 6 S at 2.76 to 2.97 Å, and lies 0.4 Å off the site, and 2 S atoms have moved 1.1 Å off their sites, and two S have formed a bond of 2.08 Å.", "These energies put the crystal 21 meV per atom above its competing phases of other formulas, which is within the functional's error, so it is taken as level with them, which narrows the chemical potentials' range or fixes them.", "Spin–orbit coupling is left out, and could move a level in the 6p shell of Pb by half an eV or more, though hardly one in its 6s shell. That near the valence-band top, and at so high a charge, (+3/−1) may not lie in the gap at all, given the error of the correction for the cell's size.", "With the Fermi level less than 0.31 eV below the conduction-band bottom its energy is below zero, so it would form until it had pushed the Fermi level back."]}, "run_times": {"this_property": ["Our DFT code, r²SCAN single point, 2 runs (5 atoms): 4 s (100 k-points) and 9 s (338 k-points) on 4 vCPUs.", "Our DFT code, r²SCAN single point with band energies, 3 runs (5 atoms): from 5 s (200 k-points, bands at 7 k-points) to 20 s (200 k-points, bands at 104 k-points) on 4 vCPUs (Intel Xeon), summing to 31 s.", "Our DFT code, HSE06 single point with band energies (5 atoms, 121 k-points, bands at 4 k-points): 70 s on 16 vCPUs (Intel Xeon).", "Our DFT code, r²SCAN DFPT Γ-point phonons, permittivity and Born charges with their ground state (5 atoms, 200 k-points, 675-point k-mesh for the density and further k-points of its own for the field's response): 1.7 min on 4 vCPUs (AMD EPYC).", "pydefect, finite-size charge corrections, 21 runs: 2 to 4 s each on 4 vCPUs (AMD EPYC), summing to 51 s.", "Its runs, timed or not, include those on the perfect crystal, and any on an element, but not those behind its hull of competing phases."]}}